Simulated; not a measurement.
{"formula": "C10H8Br2HgN2S2", "space_group": "C2/c", "property": "electric field gradients and quadrupole couplings", "method": {"name": "r²SCAN+rVV10", "program": "dft", "known_error": "These runs use's own PAW data, which differ from the ground state's."}, "notes": ["The gradients are for atoms at rest. Vzz is the tensor's principal value of largest size. A coupling is the size of eQVzz/h, for the isotope's tabulated quadrupole moment Q (Stone, IAEA, INDC(NDS)-0833, 2021). A site's number counts its element's sites in the structure's order.", "Spin–orbit coupling is left out, which can move the gradients at and beside Hg. In our tests it moved some heavy elements' by next to nothing, and Bi's in Bi₂Se₃ by over half.", "We haven't compared a gradient at Hg with measurement, so the known error doesn't cover it.", "Our tests had no ²H, and no ¹⁴N in a molecule. Where water or a CH₃, NH₃ or NH₄ group turns, a measured coupling is an average, and can be far smaller.", "The remaining notes are on the crystal's structure and ground state.", "The gap in r²SCAN+rVV10 is typically 20 to 30% too narrow, by our tests."], "structure": {"cell": {"a": 13.357, "b": 9.677, "c": 11.024, "beta": 92.36}, "sites": [["N", "8f", 0.0264, 0.1726, 0.415], ["H", "8f", 0.1029, 0.3062, 0.8582], ["H", "8f", 0.113, 0.1296, 0.0207], ["H", "8f", 0.1672, 0.2297, 0.3626], ["H", "8f", 0.1897, 0.414, 0.5177], ["Hg", "4e", 0, 0.0069, 0.25], ["C", "8f", 0.0445, 0.3749, 0.5929], ["C", "8f", 0.0413, 0.2936, 0.9181], ["C", "8f", 0.047, 0.1944, 0.0086], ["C", "8f", 0.1091, 0.2505, 0.4262], ["C", "8f", 0.1215, 0.353, 0.513], ["S", "8f", 0.0637, 0.5058, 0.7031], ["Br", "8f", 0.1822, 0.0476, 0.7242]], "relaxed_in": "r²SCAN+rVV10", "starting_structure": "a measured one from the Crystallography Open Database"}, "values": {"sites": {"N": {"Vzz_1e21_V_per_m2": -6.79, "asymmetry": 0.18, "isotope": "14N", "quadrupole_coupling_size_MHz": 3.36, "highest_NQR_line_MHz": 2.67}, "H1": {"Vzz_1e21_V_per_m2": 2.7, "asymmetry": 0.07, "isotope": "2H", "quadrupole_coupling_size_MHz": 0.186, "highest_NQR_line_MHz": 0.143}, "H2": {"Vzz_1e21_V_per_m2": 2.62, "asymmetry": 0.08, "isotope": "2H", "quadrupole_coupling_size_MHz": 0.181, "highest_NQR_line_MHz": 0.139}, "H3": {"Vzz_1e21_V_per_m2": 2.62, "asymmetry": 0.07, "isotope": "2H", "quadrupole_coupling_size_MHz": 0.181, "highest_NQR_line_MHz": 0.139}, "H4": {"Vzz_1e21_V_per_m2": 2.71, "asymmetry": 0.08, "isotope": "2H", "quadrupole_coupling_size_MHz": 0.187, "highest_NQR_line_MHz": 0.144}, "Hg": {"Vzz_1e21_V_per_m2": -28.5, "asymmetry": 0.12, "Vzz_axis": "at 88° to its shortest bond (to N)", "isotope": "201Hg", "quadrupole_coupling_size_MHz": 267, "highest_NQR_line_MHz": 134}, "C1": {"Vzz_1e21_V_per_m2": -3.13, "asymmetry": 0.74}, "C2": {"Vzz_1e21_V_per_m2": 2.8, "asymmetry": 0.26}, "C3": {"Vzz_1e21_V_per_m2": 3.47, "asymmetry": 0.6}, "C4": {"Vzz_1e21_V_per_m2": 3.34, "asymmetry": 0.64}, "C5": {"Vzz_1e21_V_per_m2": 2.62, "asymmetry": 0.22}, "S": {"Vzz_1e21_V_per_m2": -25.1, "asymmetry": 0.8, "isotope": "33S", "quadrupole_coupling_size_MHz": 42.1, "highest_NQR_line_MHz": 23.2}, "Br": {"Vzz_1e21_V_per_m2": 40.2, "asymmetry": 0.03, "isotope": "79Br", "quadrupole_coupling_size_MHz": 300, "highest_NQR_line_MHz": 150}}}, "ground_state": {"method": "r²SCAN+rVV10", "program": "dft", "energy_above_hull_meV_per_atom": 273, "magnetic_order": "none"}, "notes_on_the_results": {"notes": ["The remaining notes are on the crystal's structure and ground state.", "Its volume ends 6% smaller than in the measured structure from which it began. The calculation leaves out thermal and zero-point expansion."]}, "run_times": {"this_property": ["r²SCAN+rVV10 single point with electric field gradients (50 atoms, 60 k-points): 2.0 min on 4 vCPUs (Intel Xeon)."]}}